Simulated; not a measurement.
{"formula": "Sc2GeSb", "space_group": "Cmcm", "property": "Mössbauer parameters", "of": {"nucleus": "121Sb"}, "method": {"name": "r²SCAN", "program": "dft", "known_error": "In our tests its isomer shifts missed 16 measured ones by 0.5 mm/s on average, and its quadrupole couplings missed 83 measured ones of various elements, three of them Sb's, by 10% in the median."}, "notes": ["The parameters are for atoms at rest. Velocities are for the γ ray of 37.13 keV. The coupling is eQVzz, for the ground level's tabulated quadrupole moment Q of −543 mb (Stone, IAEA, INDC(NDS)-0833, 2021).", "The isomer shift is against InSb, from the density at the nucleus by a straight line that is fitted to the measured shifts of 16 sites. In our tests that line put InSb itself at +0.47 mm/s, and not at zero. How well it ranks similar crystals hasn't been tested.", "Spin–orbit coupling is left out, which can move the gradients at and beside Sb. In our tests it moved some heavy elements' by next to nothing, and Bi's in Bi₂Se₃ by over half."], "structure": {"cell": {"a": 4.139, "b": 21.841, "c": 3.938}, "sites": [["Sc", "4c", 0, 0.0589, 0.25], ["Sc", "4c", 0, 0.3242, 0.25], ["Ge", "4c", 0, 0.4568, 0.25], ["Sb", "4c", 0, 0.1885, 0.25]], "relaxed_in": "r²SCAN", "starting_structure": "a calculated one from the Alexandria database"}, "values": {"sites": {"Sb": {"isomer_shift_mm_per_s": 1.21, "quadrupole_coupling_mm_per_s": -1.01, "Vzz_1e21_V_per_m2": 2.3, "asymmetry": 0.14, "Vzz_axis": "along c"}}}, "ground_state": {"method": "r²SCAN", "program": "dft", "energy_above_hull_meV_per_atom": 63, "magnetic_order": "none"}, "notes_on_the_results": {"notes": ["By Löwdin's projections, Sb's valence shell holds 1.59 s and 4.03 p electrons, of which the p orbital along the axis of Vzz holds 1.33 electrons, and the two across it 1.35 each on average. These counts move charge from anions to cations, so they compare only between sites with like neighbours, and to about 0.03 electron. In our tests an imbalance of under 0.2 electron followed the gradient poorly. In a few test crystals an s electron was worth about −19 mm/s of shift, and a p electron +1."]}, "run_times": {"this_property": ["r²SCAN single point with electric field gradients, 2 runs (8 atoms): 12 s (990 k-points) and 22 s (2,340 k-points) on 16 vCPUs (AMD EPYC).", "r²SCAN single point (8 atoms, 528 k-points): 21 s on 4 vCPUs (AMD EPYC).", "Together these used 10 vCPU-minutes."]}}